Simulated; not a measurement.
{"formula": "Cr2RuRh", "space_group": "Pmmn", "property": "magnetic ground state among collinear orders", "method": {"name": "r²SCAN", "program": "dft", "known_error": "On metals of V to Ni other than oxides and halides in our tests, it told rightly whether a magnet has a net moment or is an antiferromagnet in 82 of 96, made strong magnets' net moments 14% too large on average, and gave moments to 13 of 22 that have no magnetic order. Its competing phases and elements may have used any of our builds. Put on one zero, their energies agreed within 0.13 meV per atom in nine of ten, but about one magnetic run in fifty ended in another state."}, "notes": ["The moments are spins alone, and a site's is that within a sphere whose radius is about 0.4 of its atom's shortest bond.", "r²SCAN puts the magnetic metals Cr, Fe and Co too low in energy beside many of their compounds, so one that has been made can seem unstable, most of all where that element is among its competing phases.", "Plain r²SCAN's moments in the antiferromagnetic metals that we tested were about right where the measured ones are large, but 1 to 2 μB too high where those are about 2 μB or less. Plain r²SCAN also gives moments, small or large, to many metals that have no magnetic order.", "r²SCAN's large moments on Cr made several metals' volumes over 5% too large in our tests."], "caution": "Some of these results are doubtful; see the notes after them.", "values": {"magnetic_order": "antiferromagnetic", "kind_of_order_is_decided_in_this_method": true, "net_moment_μB_per_formula_unit": 0.0, "site_moments_μB": {"Cr": [2.59, -2.59]}, "list_of_orders": [{"order": "the ground state's order (spins opposed in half of the Cr–Cr pairs at 2.69 Å, all at 2.74 Å and half at 3.60 Å)", "energy_meV_per_magnetic_atom": -210}, {"order": "spins opposed in all of the Cr–Cr pairs at 2.69 Å, all at 2.74 Å and none at 3.60 Å", "energy_meV_per_magnetic_atom": -133}, {"order": "spins opposed in all of the Cr–Cr pairs at 2.69 Å, none at 2.74 Å and all at 3.60 Å", "energy_meV_per_magnetic_atom": -77}, {"order": "spins opposed in all of the Cr–Cr pairs at 2.69 Å, all at 2.74 Å and all at 3.60 Å", "energy_meV_per_magnetic_atom": -47}, {"order": "parallel spins on Cr with Ru opposed", "energy_meV_per_magnetic_atom": 0}]}, "structure": {"origin_choice": 2, "cell": {"a": 4.278, "b": 5.498, "c": 4.54}, "sites": [["Cr", "4e", 0.25, 0.501, 0.1805], ["Ru", "2a", 0.25, 0.25, 0.692], ["Rh", "2b", 0.25, 0.75, 0.6845]], "relaxed_in": "r²SCAN", "starting_structure": "a calculated one from the Alexandria database"}, "ground_state": {"method": "r²SCAN", "program": "dft", "energy_above_hull_meV_per_atom": 55}, "notes_on_the_results": {"notes": ["By their coarse meshes of k-points, the list's energies can be several meV off.", "Spins are opposed in half of the Cr–Cr pairs at 2.69 Å and in all at 2.74 Å.", "This is the lowest state found from 25 collinear starts. The list's distances and energies, per Cr, are from rougher runs with fewer k-points, on one structure close to the final one. With the two compared states relaxed and with the full k-points, this state lies 156 meV per Cr below the state whose large Cr spins are parallel. The list leaves out further states, from −34 up.", "In its magnetic order, a distortion strains the crystal by up to 0.3% and shifts atoms by up to 0.04 Å, which is averaged out in the structure that is given."]}}